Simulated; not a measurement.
{"formula": "Ca2MgBi2", "space_group": "Cmc2_1", "property": "Bader charges", "method": {"name": "r²SCAN+rVV10, with Bader's analysis of the density", "program": "our DFT code", "known_error": "In our tests on over 100 crystals, our DFT code's and VASP's mean charges of an element differed by 0.01 e in the median, and by about 0.3 e at most, in perchlorates, where our DFT code's match a calculation with all the electrons."}, "notes": ["Sites are numbered by element in the order of the structure's list, and are given only where an element's atoms differ by 0.05 e or more.", "A Bader charge is not an oxidation state: in a salt it's usually smaller, and in an alloy it also counts how the atoms share the space.", "Our own script averages the atoms' charges, and gives any maximum of the density on a bond between two like atoms of a non-metal or metalloid to those atoms.", "The values leave out spin–orbit coupling.", "The remaining notes are on the crystal's structure and ground state.", "The ground state's two gaps alone don't show whether spin–orbit coupling has inverted the bands.", "Without spin–orbit coupling, the gap in r²SCAN+rVV10 of a compound of Pb, Bi or Po can be far wider than the real one, as it is in PbTe and Bi₂Te₃.", "With spin–orbit coupling a gap in r²SCAN+rVV10 is usually too narrow, unless the bands are inverted, so it needn't be nearer the real one than the gap without."], "structure": {"cell": {"a": 4.726, "b": 17.624, "c": 7.444}, "sites": [["Ca", "4a", 0, 0.023, 0], ["Ca", "4a", 0, 0.1982, 0.3198], ["Mg", "4a", 0, 0.401, 0.1697], ["Bi", "4a", 0, 0.178, 0.7752], ["Bi", "4a", 0, 0.433, 0.7798]], "relaxed_in": "r²SCAN+rVV10", "starting_structure": "a calculated one from the Open Quantum Materials Database"}, "values": {"mean_charges_e": {"Ca": 1.4, "Mg": 1.48, "Bi": -2.14}, "charges_of_unlike_sites_e": {"Ca1": 1.36, "Ca2": 1.43}, "mean_basin_volumes_Å3": {"Ca": 16.1, "Mg": 8.2, "Bi": 57.3}}, "ground_state": {"method": "r²SCAN+rVV10", "program": "our DFT code", "energy_above_hull_meV_per_atom": 0, "magnetic_order": "none"}, "run_times": {"this_property": ["Our DFT code, r²SCAN+rVV10 single point with Bader charges (10 atoms, 144 k-points): 51 s on 4 vCPUs (AMD EPYC)."]}}